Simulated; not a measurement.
{"formula": "Ba2Ag2HfSe5", "space_group": "C2/m", "property": "spin–orbit splittings at the band edges", "method": {"name": "r²SCAN with spin–orbit coupling", "program": "dft", "known_error": "In our tests on 11 semiconductors with no atom heavier than tellurium, r²SCAN's split-off energies were typically 5% under the measured ones (in Carrier and Wei, arXiv:cond-mat/0403409), while its gaps are usually too narrow, and its spin splittings have had only one test against measurement (Sakano et al., arXiv:1205.3005)."}, "notes": ["The bands, and so the gap, were made self-consistent with spin–orbit coupling, with no atom moved.", "The crystal has an inversion, which with time reversal keeps every level twofold, so no band's spins are split.", "Coordinates of k are in the reciprocal axes of the conventional cell.", "The remaining notes are on the crystal's structure and ground state.", "r²SCAN+rVV10 puts Cu's and Ag's filled d levels too high, so such a compound's gap is typically 0.6 to 1.1 eV too narrow, and can close."], "values": {"r²SCAN_gap_without_the_coupling_eV": 0.47, "r²SCAN_gap_with_the_coupling_eV": 0.43, "valence_top_at": "Γ", "conduction_bottom_at": "zone-boundary point k = (1, 0, 0)", "valence_spin_splitting_meV": 0, "valence_spin_splitting_coefficient_α_eV_Å": 0, "conduction_spin_splitting_meV": 0, "conduction_spin_splitting_coefficient_α_eV_Å": 0}, "structure": {"cell": {"a": 13.475, "b": 4.13, "c": 10.857, "beta": 119.36}, "sites": [["Ag", "4i", 0.3406, 0, 0.5734], ["Ba", "4i", 0.1528, 0, 0.7421], ["Hf", "2a", 0, 0, 0], ["Se", "2d", 0, 0.5, 0.5], ["Se", "4i", 0.1587, 0, 0.272], ["Se", "4i", 0.3917, 0, 0.0482]], "relaxed_in": "r²SCAN+rVV10", "starting_structure": "a calculated one, made by putting other elements into a structure from the Materials Project or the Crystallography Open Database and relaxing it with the learned potential PET-OMat"}, "ground_state": {"method": "r²SCAN+rVV10", "program": "dft", "energy_above_hull_meV_per_atom": 30, "magnetic_order": "none"}, "notes_on_the_results": {"notes": ["Without the coupling, neither edge is a threefold level that lies clear of the other bands, so no split-off energy is given."]}, "run_times": {"this_property": ["r²SCAN single point, 2 runs (10 atoms): 13 s (36 k-points) and 18 s (144 k-points) on 4 vCPUs (AMD EPYC).", "r²SCAN single point with band energies (10 atoms, 108 k-points, bands at 157 k-points): 16 s on 16 vCPUs (AMD EPYC).", "r²SCAN single point with band energies, 2 runs (10 atoms, 108 k-points): 21 s (bands at 10 k-points) and 26 s (bands at 27 k-points) on 4 vCPUs (AMD EPYC).", "r²SCAN+SOC single point with band energies (10 atoms, 81 k-points, with a search for the band edges over many further k-points): 29 s on 16 vCPUs (AMD EPYC).", "Together these used 17 vCPU-minutes."]}}